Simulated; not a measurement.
{"formula": "CeMoF6", "space_group": "P312", "property": "effective masses", "method": {"name": "r²SCAN+U without spin–orbit coupling or phonons, as the bare bands' conductivity masses, averaged over each edge's carriers at 300 K", "program": "The DFT code and BoltzTraP2 26.3.1"}, "notes": ["A carrier's mass is the harmonic mean over directions.", "The distance to the next band is the least at one k-point, among the states within 0.1 eV of the edge.", "A density-of-states mass is that of one band with both spins which would hold as many carriers.", "The moments are held in their order, which a real crystal may have lost at 300 K. Another order, even of nearly the same energy, can halve or double a heavy mass.", "Values are capped at 50 mₑ. A heavier mass is only rough, and the interpolation's noise can make it far too light.", "These masses can depend strongly on the U, and with the same U two codes differed by a quarter in one of our tests. Real carriers in such a crystal may hop as small polarons, which are left out.", "Coordinates of k are in the reciprocal axes of the conventional cell.", "The remaining notes are on the crystal's structure and ground state.", "The gap in r²SCAN+U may be too narrow, but a U on Mo or W can also open a gap in a crystal that is really a metal.", "r²SCAN+U can choose the wrong magnetic order, or give one to a crystal that really has none."], "caution": "Some of these results are doubtful; see the notes after them.", "structure": {"cell": {"a": 5.355, "c": 5.349}, "sites": [["Ce", "1a", 0, 0, 0], ["Mo", "1d", "1/3", "2/3", 0.5], ["F", "6l", 0.0324, 0.358, 0.2638]], "relaxed_in": "r²SCAN+U (U = 1 eV on Ce and 2.7 eV on Mo)", "starting_structure": "a calculated one from the Alexandria database"}, "values": {"electron_mass_mₑ": 35, "electron_masses_by_direction_mₑ": {"in the ab plane": "over 50", "along c": 19}, "electron_density_of_states_mass_mₑ": 24, "effective_density_of_conduction_states_at_300_K_per_cm3": 2.9e+21, "conduction_bottom_at": "near k = (0.67, −0.33, 0.17)", "distance_to_the_next_conduction_band_of_its_spin_eV": 0.0, "distance_to_the_conduction_bottom_of_the_other_spin_eV": 0.81, "hole_mass_mₑ": "over 50", "hole_masses_by_direction_mₑ": {"in the ab plane": "over 50", "along c": "over 50"}, "hole_density_of_states_mass_mₑ": 35, "effective_density_of_valence_states_at_300_K_per_cm3": 5.3e+21, "valence_top_at": "Γ", "distance_to_the_next_valence_band_of_its_spin_eV": 1.33, "distance_to_the_valence_top_of_the_other_spin_eV": "over 3"}, "ground_state": {"method": "r²SCAN+U", "program": "dft", "energy_above_hull_meV_per_atom": 80, "magnetic_order": "ferromagnetic"}, "notes_on_the_results": {"notes": ["Electrons, whose edge lies at a point near k = (0.67, −0.33, 0.17): 64 mₑ in the ab plane and 18.6 along c, with a harmonic mean of 35.4. Their density-of-states mass, that of one band with both spins which would hold as many carriers as all their valleys do, is 23.5 mₑ. At the edge's own wavevector, the next band of its spin lies 0.07 eV higher. Among the states within 0.1 eV of the edge, that vertical distance falls to zero. The other spin's edge lies about 0.81 eV higher.", "Holes, whose edge lies at Γ: 1400 mₑ in the ab plane and 1100 along c, with a harmonic mean of 1300. Their density-of-states mass, that of one band with both spins which would hold as many carriers as all their valleys do, is 35.3 mₑ. At the edge's own wavevector, the next band of its spin lies 1.47 eV lower. Among the states within 0.1 eV of the edge, that vertical distance falls to about 1.33 eV. The other spin's edge lies about 4.56 eV lower.", "HSE06 puts the conduction bottom at M, so the electrons' masses may differ from these.", "HSE06 puts the valence top near k = (0.25, 0, 0.25), so the holes' masses may differ from these.", "The gap of these bands, 2.22 eV, is well under HSE06's, 4.12, so their edges may be other states than the real ones, or have other shapes.", "The conduction band may be cerium's 4f, which r²SCAN misplaces.", "The remaining notes are on the crystal's structure and ground state.", "The crystal's relaxation moved far from the starting structure.", "The crystal's relaxation began in space group C2 with 8 atoms in the primitive cell, and ended within 0.03 Å of the higher symmetry of space group P312."], "on_the_method": {"known_error": "We have no test on magnets or on bands as narrow as its electrons' and holes', whose masses depend strongly on the functional and the U, and whose real carriers often hop as small polarons."}}, "run_times": {"this_property": ["r²SCAN+U single point with band energies, 6 runs (8 atoms, 300 k-points, spin-polarised): from 21 s to 3.2 min (both of those: bands at 116 k-points) on 16 vCPUs, summing to 6.3 min.", "BoltzTraP2, band interpolation and Boltzmann transport (8 atoms, 4 bands, 380 irreducible k-points): 4 s on 4 vCPUs (AMD EPYC).", "Together these used 1.7 vCPU-hours."]}}